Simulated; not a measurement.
{"series": "A molecule breaks one of a surface atom's bonds (the etchant: HF; the proton's relay: a group of the surface; the surface: amorphous SiO₂ with 4.1 OH per nm²; the site: 2; the bond: to *O (a back bond); the atom's bonds to the solid: 2)", "what_changes": "the atom's end groups", "about": "These values are gathered from the members' own records, and the series may have further members that aren't given here. A pair of members is compared in the methods that have both. The methods disagree on it if two put it in opposite orders, each by more than any stated margin, and it's otherwise too close to tell if one is within that margin. Signs are counted likewise. A percentage is null where the mean size is within the margin. Agreement between methods doesn't show that they're right.", "quantities": [{"quantity": "the barrier from the lowest earlier minimum on the surface to the saddle, in eV", "methods_and_checks": ["Plane-wave PAW DFT on slabs in the DFT code, with no zero-point terms. A learned potential proposed the structures, r²SCAN+rVV10 converged them, and any other method is a single point on those. Where 17 saddles from the same search were set against experiments, mostly for small molecules on silicon and metals, r²SCAN+rVV10's energy from the gas was off by 0.38 eV on average (70% of their mean size), and too low in 16. Against seven measured activation energies of eliminations from silanes, halodisilanes and germanes in the gas, r²SCAN+rVV10 with zero-point terms was off by 0.18 eV on average (8%), and missed our mark on the changes between like reactions (0.28 eV off, or about 100% of their mean size). On those molecules ωB97M-V (7%) and CCSD(T) (5%) met our marks. The highest step of one atom's removal didn't predict the measured activation energies of eight whole etches of Si and SiO₂, and missed our mark. Three of those, all by halogens or their atoms, had a stage for which no path to a stable product was found, and the other five were off by 0.8 eV on average (about 80%). RPBE has no dispersion term, so can put a state that dispersion binds, as it does a large adsorbed molecule, far too high. The methods' agreement is therefore also counted without it. A value “on a cluster” is a hybrid's on the slab, corrected to the named method on a cluster that is cut from it, and so isn't independent of that hybrid's."], "members": [{"member": "(OH)₂", "note": "Its own record lists a doubt.", "r²SCAN+rVV10": 2.16, "CCSD(T) on a cluster": 2.26, "HSE06-D3(BJ)": 2.32, "rev-vdW-DF2": 2.08, "RPBE": 2.28, "ωB97M-V": 2.16}, {"member": "F₂", "note": "Its own record lists a doubt.", "r²SCAN+rVV10": 2.6, "CCSD(T) on a cluster": 2.77, "HSE06-D3(BJ)": 2.63, "rev-vdW-DF2": 2.43, "RPBE": 2.4, "ωB97M-V": 2.72}], "agreement": {"margin": 0.03, "all methods but CCSD(T) on a cluster and RPBE": {"on_each_member's_sign": {"agree": 2, "disagree": 0}, "on_each_pair's_order": {"agree": 1, "disagree": 0}}, "all methods": {"on_each_member's_sign": {"agree": 2, "disagree": 0}, "on_each_pair's_order": {"agree": 1, "disagree": 0}}, "HSE06-D3(BJ) against r²SCAN+rVV10": {"on_each_member's_sign": {"agree": 2, "disagree": 0}, "on_each_pair's_order": {"agree": 1, "disagree": 0}, "mean_difference": 0.095, "mean_absolute_difference_as_percent_of_the_mean_size": 4.0, "mean_absolute_difference_in_changes_between_members_as_percent_of_their_mean_size": 29.5}, "rev-vdW-DF2 against r²SCAN+rVV10": {"on_each_member's_sign": {"agree": 2, "disagree": 0}, "on_each_pair's_order": {"agree": 1, "disagree": 0}, "mean_difference": -0.125, "mean_absolute_difference_as_percent_of_the_mean_size": 5.3, "mean_absolute_difference_in_changes_between_members_as_percent_of_their_mean_size": 20.5}, "ωB97M-V against r²SCAN+rVV10": {"on_each_member's_sign": {"agree": 2, "disagree": 0}, "on_each_pair's_order": {"agree": 1, "disagree": 0}, "mean_difference": 0.06, "mean_absolute_difference_as_percent_of_the_mean_size": 2.5, "mean_absolute_difference_in_changes_between_members_as_percent_of_their_mean_size": 27.3}, "CCSD(T) on a cluster against r²SCAN+rVV10": {"on_each_member's_sign": {"agree": 2, "disagree": 0}, "on_each_pair's_order": {"agree": 1, "disagree": 0}, "mean_difference": 0.135, "mean_absolute_difference_as_percent_of_the_mean_size": 5.7, "mean_absolute_difference_in_changes_between_members_as_percent_of_their_mean_size": 15.9}, "RPBE against r²SCAN+rVV10": {"on_each_member's_sign": {"agree": 2, "disagree": 0}, "on_each_pair's_order": {"agree": 1, "disagree": 0}, "mean_difference": -0.04, "mean_absolute_difference_as_percent_of_the_mean_size": 6.7, "mean_absolute_difference_in_changes_between_members_as_percent_of_their_mean_size": 72.7}}}, {"quantity": "the largest rise on the whole way from the reactants to the products, any desorption included, in eV", "methods_and_checks": ["Plane-wave PAW DFT on slabs in the DFT code, with no zero-point terms. A learned potential proposed the structures, r²SCAN+rVV10 converged them, and any other method is a single point on those. Where 17 saddles from the same search were set against experiments, mostly for small molecules on silicon and metals, r²SCAN+rVV10's energy from the gas was off by 0.38 eV on average (70% of their mean size), and too low in 16. Against seven measured activation energies of eliminations from silanes, halodisilanes and germanes in the gas, r²SCAN+rVV10 with zero-point terms was off by 0.18 eV on average (8%), and missed our mark on the changes between like reactions (0.28 eV off, or about 100% of their mean size). On those molecules ωB97M-V (7%) and CCSD(T) (5%) met our marks. The highest step of one atom's removal didn't predict the measured activation energies of eight whole etches of Si and SiO₂, and missed our mark. Three of those, all by halogens or their atoms, had a stage for which no path to a stable product was found, and the other five were off by 0.8 eV on average (about 80%). RPBE has no dispersion term, so can put a state that dispersion binds, as it does a large adsorbed molecule, far too high. The methods' agreement is therefore also counted without it. A value “on a cluster” is a hybrid's on the slab, corrected to the named method on a cluster that is cut from it, and so isn't independent of that hybrid's."], "members": [{"member": "(OH)₂", "note": "Its own record lists a doubt.", "r²SCAN+rVV10": 2.16, "CCSD(T) on a cluster": 2.26, "HSE06-D3(BJ)": 2.32, "rev-vdW-DF2": 2.08, "RPBE": 2.28, "ωB97M-V": 2.16}, {"member": "F₂", "note": "Its own record lists a doubt.", "r²SCAN+rVV10": 2.6, "CCSD(T) on a cluster": 2.77, "HSE06-D3(BJ)": 2.63, "rev-vdW-DF2": 2.43, "RPBE": 2.4, "ωB97M-V": 2.72}], "agreement": {"margin": 0.03, "all methods but CCSD(T) on a cluster and RPBE": {"on_each_member's_sign": {"agree": 2, "disagree": 0}, "on_each_pair's_order": {"agree": 1, "disagree": 0}}, "all methods": {"on_each_member's_sign": {"agree": 2, "disagree": 0}, "on_each_pair's_order": {"agree": 1, "disagree": 0}}, "HSE06-D3(BJ) against r²SCAN+rVV10": {"on_each_member's_sign": {"agree": 2, "disagree": 0}, "on_each_pair's_order": {"agree": 1, "disagree": 0}, "mean_difference": 0.095, "mean_absolute_difference_as_percent_of_the_mean_size": 4.0, "mean_absolute_difference_in_changes_between_members_as_percent_of_their_mean_size": 29.5}, "rev-vdW-DF2 against r²SCAN+rVV10": {"on_each_member's_sign": {"agree": 2, "disagree": 0}, "on_each_pair's_order": {"agree": 1, "disagree": 0}, "mean_difference": -0.125, "mean_absolute_difference_as_percent_of_the_mean_size": 5.3, "mean_absolute_difference_in_changes_between_members_as_percent_of_their_mean_size": 20.5}, "ωB97M-V against r²SCAN+rVV10": {"on_each_member's_sign": {"agree": 2, "disagree": 0}, "on_each_pair's_order": {"agree": 1, "disagree": 0}, "mean_difference": 0.06, "mean_absolute_difference_as_percent_of_the_mean_size": 2.5, "mean_absolute_difference_in_changes_between_members_as_percent_of_their_mean_size": 27.3}, "CCSD(T) on a cluster against r²SCAN+rVV10": {"on_each_member's_sign": {"agree": 2, "disagree": 0}, "on_each_pair's_order": {"agree": 1, "disagree": 0}, "mean_difference": 0.135, "mean_absolute_difference_as_percent_of_the_mean_size": 5.7, "mean_absolute_difference_in_changes_between_members_as_percent_of_their_mean_size": 15.9}, "RPBE against r²SCAN+rVV10": {"on_each_member's_sign": {"agree": 2, "disagree": 0}, "on_each_pair's_order": {"agree": 1, "disagree": 0}, "mean_difference": -0.04, "mean_absolute_difference_as_percent_of_the_mean_size": 6.7, "mean_absolute_difference_in_changes_between_members_as_percent_of_their_mean_size": 72.7}}}, {"quantity": "the saddle's energy from the gas, in eV", "methods_and_checks": ["Plane-wave PAW DFT on slabs in the DFT code, with no zero-point terms. A learned potential proposed the structures, r²SCAN+rVV10 converged them, and any other method is a single point on those. Where 17 saddles from the same search were set against experiments, mostly for small molecules on silicon and metals, r²SCAN+rVV10's energy from the gas was off by 0.38 eV on average (70% of their mean size), and too low in 16. Against seven measured activation energies of eliminations from silanes, halodisilanes and germanes in the gas, r²SCAN+rVV10 with zero-point terms was off by 0.18 eV on average (8%), and missed our mark on the changes between like reactions (0.28 eV off, or about 100% of their mean size). On those molecules ωB97M-V (7%) and CCSD(T) (5%) met our marks. The highest step of one atom's removal didn't predict the measured activation energies of eight whole etches of Si and SiO₂, and missed our mark. Three of those, all by halogens or their atoms, had a stage for which no path to a stable product was found, and the other five were off by 0.8 eV on average (about 80%). RPBE has no dispersion term, so can put a state that dispersion binds, as it does a large adsorbed molecule, far too high. The methods' agreement is therefore also counted without it. A value “on a cluster” is a hybrid's on the slab, corrected to the named method on a cluster that is cut from it, and so isn't independent of that hybrid's."], "members": [{"member": "(OH)₂", "note": "Its own record lists a doubt.", "r²SCAN+rVV10": 1.38, "CCSD(T) on a cluster": 1.59, "HSE06-D3(BJ)": 1.58, "rev-vdW-DF2": 1.34, "RPBE": 1.82, "ωB97M-V": 1.46}, {"member": "F₂", "note": "Its own record lists a doubt.", "r²SCAN+rVV10": 1.84, "CCSD(T) on a cluster": 2.12, "HSE06-D3(BJ)": 1.96, "rev-vdW-DF2": 1.75, "RPBE": 2.03, "ωB97M-V": 2.04}], "agreement": {"margin": 0.03, "all methods but CCSD(T) on a cluster and RPBE": {"on_each_member's_sign": {"agree": 2, "disagree": 0}, "on_each_pair's_order": {"agree": 1, "disagree": 0}}, "all methods": {"on_each_member's_sign": {"agree": 2, "disagree": 0}, "on_each_pair's_order": {"agree": 1, "disagree": 0}}, "HSE06-D3(BJ) against r²SCAN+rVV10": {"on_each_member's_sign": {"agree": 2, "disagree": 0}, "on_each_pair's_order": {"agree": 1, "disagree": 0}, "mean_difference": 0.16, "mean_absolute_difference_as_percent_of_the_mean_size": 9.9, "mean_absolute_difference_in_changes_between_members_as_percent_of_their_mean_size": 17.4}, "rev-vdW-DF2 against r²SCAN+rVV10": {"on_each_member's_sign": {"agree": 2, "disagree": 0}, "on_each_pair's_order": {"agree": 1, "disagree": 0}, "mean_difference": -0.065, "mean_absolute_difference_as_percent_of_the_mean_size": 4.0, "mean_absolute_difference_in_changes_between_members_as_percent_of_their_mean_size": 10.9}, "ωB97M-V against r²SCAN+rVV10": {"on_each_member's_sign": {"agree": 2, "disagree": 0}, "on_each_pair's_order": {"agree": 1, "disagree": 0}, "mean_difference": 0.14, "mean_absolute_difference_as_percent_of_the_mean_size": 8.7, "mean_absolute_difference_in_changes_between_members_as_percent_of_their_mean_size": 26.1}, "CCSD(T) on a cluster against r²SCAN+rVV10": {"on_each_member's_sign": {"agree": 2, "disagree": 0}, "on_each_pair's_order": {"agree": 1, "disagree": 0}, "mean_difference": 0.245, "mean_absolute_difference_as_percent_of_the_mean_size": 15.2, "mean_absolute_difference_in_changes_between_members_as_percent_of_their_mean_size": 15.2}, "RPBE against r²SCAN+rVV10": {"on_each_member's_sign": {"agree": 2, "disagree": 0}, "on_each_pair's_order": {"agree": 1, "disagree": 0}, "mean_difference": 0.315, "mean_absolute_difference_as_percent_of_the_mean_size": 19.6, "mean_absolute_difference_in_changes_between_members_as_percent_of_their_mean_size": 54.3}}}, {"quantity": "the adsorption energy, in eV", "methods_and_checks": ["Plane-wave PAW DFT on slabs in the DFT code, with no zero-point terms. A learned potential proposed the structures, r²SCAN+rVV10 converged them, and any other method is a single point on those. Where 17 saddles from the same search were set against experiments, mostly for small molecules on silicon and metals, r²SCAN+rVV10's energy from the gas was off by 0.38 eV on average (70% of their mean size), and too low in 16. Against seven measured activation energies of eliminations from silanes, halodisilanes and germanes in the gas, r²SCAN+rVV10 with zero-point terms was off by 0.18 eV on average (8%), and missed our mark on the changes between like reactions (0.28 eV off, or about 100% of their mean size). On those molecules ωB97M-V (7%) and CCSD(T) (5%) met our marks. The highest step of one atom's removal didn't predict the measured activation energies of eight whole etches of Si and SiO₂, and missed our mark. Three of those, all by halogens or their atoms, had a stage for which no path to a stable product was found, and the other five were off by 0.8 eV on average (about 80%). RPBE has no dispersion term, so can put a state that dispersion binds, as it does a large adsorbed molecule, far too high. The methods' agreement is therefore also counted without it. A value “on a cluster” is a hybrid's on the slab, corrected to the named method on a cluster that is cut from it, and so isn't independent of that hybrid's."], "members": [{"member": "(OH)₂", "note": "Its own record lists a doubt.", "r²SCAN+rVV10": -0.78, "CCSD(T) on a cluster": -0.67, "HSE06-D3(BJ)": -0.74, "rev-vdW-DF2": -0.74, "RPBE": -0.47, "ωB97M-V": -0.7}, {"member": "F₂", "note": "Its own record lists a doubt.", "r²SCAN+rVV10": -0.76, "CCSD(T) on a cluster": -0.65, "HSE06-D3(BJ)": -0.67, "rev-vdW-DF2": -0.68, "RPBE": -0.37, "ωB97M-V": -0.68}], "agreement": {"margin": 0.03, "all methods but CCSD(T) on a cluster and RPBE": {"on_each_member's_sign": {"agree": 2, "disagree": 0}, "on_each_pair's_order": {"agree": 0, "disagree": 0, "too_close_to_tell": 1}}, "all methods": {"on_each_member's_sign": {"agree": 2, "disagree": 0}, "on_each_pair's_order": {"agree": 0, "disagree": 0, "too_close_to_tell": 1}}, "HSE06-D3(BJ) against r²SCAN+rVV10": {"on_each_member's_sign": {"agree": 2, "disagree": 0}, "on_each_pair's_order": {"agree": 0, "disagree": 0, "too_close_to_tell": 1}, "mean_difference": 0.065, "mean_absolute_difference_as_percent_of_the_mean_size": 8.4, "mean_absolute_difference_in_changes_between_members_as_percent_of_their_mean_size": null}, "rev-vdW-DF2 against r²SCAN+rVV10": {"on_each_member's_sign": {"agree": 2, "disagree": 0}, "on_each_pair's_order": {"agree": 0, "disagree": 0, "too_close_to_tell": 1}, "mean_difference": 0.06, "mean_absolute_difference_as_percent_of_the_mean_size": 7.8, "mean_absolute_difference_in_changes_between_members_as_percent_of_their_mean_size": null}, "ωB97M-V against r²SCAN+rVV10": {"on_each_member's_sign": {"agree": 2, "disagree": 0}, "on_each_pair's_order": {"agree": 0, "disagree": 0, "too_close_to_tell": 1}, "mean_difference": 0.08, "mean_absolute_difference_as_percent_of_the_mean_size": 10.4, "mean_absolute_difference_in_changes_between_members_as_percent_of_their_mean_size": null}, "CCSD(T) on a cluster against r²SCAN+rVV10": {"on_each_member's_sign": {"agree": 2, "disagree": 0}, "on_each_pair's_order": {"agree": 0, "disagree": 0, "too_close_to_tell": 1}, "mean_difference": 0.11, "mean_absolute_difference_as_percent_of_the_mean_size": 14.3, "mean_absolute_difference_in_changes_between_members_as_percent_of_their_mean_size": null}, "RPBE against r²SCAN+rVV10": {"on_each_member's_sign": {"agree": 2, "disagree": 0}, "on_each_pair's_order": {"agree": 0, "disagree": 0, "too_close_to_tell": 1}, "mean_difference": 0.35, "mean_absolute_difference_as_percent_of_the_mean_size": 45.5, "mean_absolute_difference_in_changes_between_members_as_percent_of_their_mean_size": null}}}, {"quantity": "the reaction energy, in eV", "methods_and_checks": ["Plane-wave PAW DFT on slabs in the DFT code, with no zero-point terms. A learned potential proposed the structures, r²SCAN+rVV10 converged them, and any other method is a single point on those. Where 17 saddles from the same search were set against experiments, mostly for small molecules on silicon and metals, r²SCAN+rVV10's energy from the gas was off by 0.38 eV on average (70% of their mean size), and too low in 16. Against seven measured activation energies of eliminations from silanes, halodisilanes and germanes in the gas, r²SCAN+rVV10 with zero-point terms was off by 0.18 eV on average (8%), and missed our mark on the changes between like reactions (0.28 eV off, or about 100% of their mean size). On those molecules ωB97M-V (7%) and CCSD(T) (5%) met our marks. The highest step of one atom's removal didn't predict the measured activation energies of eight whole etches of Si and SiO₂, and missed our mark. Three of those, all by halogens or their atoms, had a stage for which no path to a stable product was found, and the other five were off by 0.8 eV on average (about 80%). RPBE has no dispersion term, so can put a state that dispersion binds, as it does a large adsorbed molecule, far too high. The methods' agreement is therefore also counted without it. A value “on a cluster” is a hybrid's on the slab, corrected to the named method on a cluster that is cut from it, and so isn't independent of that hybrid's."], "members": [{"member": "(OH)₂", "note": "Its own record lists a doubt. It's to the lowest product found, which is at another bond or site than the path. The path's own is -0.61 eV in r²SCAN+rVV10.", "r²SCAN+rVV10": -0.82, "CCSD(T) on a cluster": -0.74, "HSE06-D3(BJ)": -0.73, "rev-vdW-DF2": -0.81, "RPBE": -0.78, "ωB97M-V": -0.76}, {"member": "F₂", "note": "Its own record lists a doubt. It's to the lowest product found, which is at another bond or site than the path. The path's own is -0.37 eV in r²SCAN+rVV10.", "r²SCAN+rVV10": -0.53, "CCSD(T) on a cluster": -0.45, "HSE06-D3(BJ)": -0.48, "rev-vdW-DF2": -0.53, "RPBE": -0.58, "ωB97M-V": -0.48}], "agreement": {"margin": 0.03, "all methods but CCSD(T) on a cluster and RPBE": {"on_each_member's_sign": {"agree": 2, "disagree": 0}, "on_each_pair's_order": {"agree": 1, "disagree": 0}}, "all methods": {"on_each_member's_sign": {"agree": 2, "disagree": 0}, "on_each_pair's_order": {"agree": 1, "disagree": 0}}, "HSE06-D3(BJ) against r²SCAN+rVV10": {"on_each_member's_sign": {"agree": 2, "disagree": 0}, "on_each_pair's_order": {"agree": 1, "disagree": 0}, "mean_difference": 0.07, "mean_absolute_difference_as_percent_of_the_mean_size": 10.4, "mean_absolute_difference_in_changes_between_members_as_percent_of_their_mean_size": 13.8}, "rev-vdW-DF2 against r²SCAN+rVV10": {"on_each_member's_sign": {"agree": 2, "disagree": 0}, "on_each_pair's_order": {"agree": 1, "disagree": 0}, "mean_difference": 0.005, "mean_absolute_difference_as_percent_of_the_mean_size": 0.7, "mean_absolute_difference_in_changes_between_members_as_percent_of_their_mean_size": 3.4}, "ωB97M-V against r²SCAN+rVV10": {"on_each_member's_sign": {"agree": 2, "disagree": 0}, "on_each_pair's_order": {"agree": 1, "disagree": 0}, "mean_difference": 0.055, "mean_absolute_difference_as_percent_of_the_mean_size": 8.1, "mean_absolute_difference_in_changes_between_members_as_percent_of_their_mean_size": 3.4}, "CCSD(T) on a cluster against r²SCAN+rVV10": {"on_each_member's_sign": {"agree": 2, "disagree": 0}, "on_each_pair's_order": {"agree": 1, "disagree": 0}, "mean_difference": 0.08, "mean_absolute_difference_as_percent_of_the_mean_size": 11.9, "mean_absolute_difference_in_changes_between_members_as_percent_of_their_mean_size": 0.0}, "RPBE against r²SCAN+rVV10": {"on_each_member's_sign": {"agree": 2, "disagree": 0}, "on_each_pair's_order": {"agree": 1, "disagree": 0}, "mean_difference": -0.005, "mean_absolute_difference_as_percent_of_the_mean_size": 6.7, "mean_absolute_difference_in_changes_between_members_as_percent_of_their_mean_size": 31.0}}}]}